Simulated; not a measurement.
{"series": "Permittivity and gap: rutile TiO₂, as a (110) film strained towards the lattice of RhO₂", "what_changes": "the share of the misfit", "about": "These values are gathered from the members' own records, and the series may have further members that aren't given here. A pair of members is compared in the methods that have both. The methods disagree on it if two put it in opposite orders, each by more than any stated margin, and it's otherwise too close to tell if one is within that margin. Signs are counted likewise. A percentage is null where the mean size is within the margin. Agreement between methods doesn't show that they're right.", "quantities": [{"quantity": "1000 over the static permittivity normal to the film", "methods_and_checks": ["DFT in VASP at 0 K, in small ordered cells, from structures that the learned potential PET-MAD proposed. Each functional has its own relaxations. A ferroelectric cell's permittivity is that of one frozen domain. So a dopant or strain that makes it more polar can lower it here, and yet raise it at room temperature, by bringing the Curie point nearer. No such permittivity has a check against measurements. Of the checks against measurements that bear on such cells, r²SCAN+rVV10 passed 1 and missed 3, as the members' records say. Undoped rutile TiO₂ is much too soft here. Its permittivity in r²SCAN+rVV10 is about 270 along a and 440 along c, against a measured 90 and 167 at room temperature, and 115 and 251 at 4 K (Samara and Peercy). So it probably turns polar too readily with strain or dopants. In PBEsol even the stress-free crystal distorts, by its vibration at (½, ½, ¼), which the real one doesn't."], "agreement": {"margin": 0.3, "all methods": {"on_each_pair's_order": {"agree": 2, "disagree": 3, "too_close_to_tell": 1}}}}, {"quantity": "1000 over the mean static permittivity"}, {"quantity": "the permittivity between fields of ±1 MV/cm normal to the film", "methods_and_checks": ["DFT in VASP at 0 K, in small ordered cells, from structures that the learned potential PET-MAD proposed. Each functional has its own relaxations. Of the checks against measurements that bear on such cells, r²SCAN+rVV10 passed none and missed 1, as the members' records say."], "agreement": {"margin": 7.1, "all methods": {"on_each_pair's_order": {"agree": 4, "disagree": 2}}}}, {"quantity": "the gap, in eV", "methods_and_checks": ["DFT in VASP at 0 K, in small ordered cells, from structures that the learned potential PET-MAD proposed. Each functional has its own relaxations, but for the hybrids and any G₀W₀, which are on the r²SCAN+rVV10 structures. Of the checks against measurements that bear on such cells, HSE06 passed 1 and missed none, as the members' records say."], "agreement": {"margin": 0.02, "all methods": {"on_each_pair's_order": {"agree": 3, "disagree": 1, "too_close_to_tell": 2}}}}]}